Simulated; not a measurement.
{"formula": "Cu2Si", "space_group": "Cm", "property": "Bader charges", "method": {"name": "r²SCAN, with Bader's analysis of the density", "program": "our DFT code", "known_error": "In our tests on over 100 crystals, our DFT code's and VASP's mean charges of an element differed by 0.01 e in the median, and by about 0.3 e at most, in perchlorates, where our DFT code's match a calculation with all the electrons."}, "notes": ["Sites are numbered by element in the order of the structure's list, and are given only where an element's atoms differ by 0.05 e or more.", "A Bader charge is not an oxidation state: in a salt it's usually smaller, and in an alloy it also counts how the atoms share the space.", "Our own script averages the atoms' charges, and gives any maximum of the density on a bond between two like atoms of a non-metal or metalloid to those atoms.", "Electrons between the atoms, as in an electride, count as an atom's unless the density has a maximum there."], "caution": "The crystal's structure or ground state is in some doubt; see the notes after the results.", "structure": {"cell": {"a": 9.198, "b": 2.671, "c": 6.014, "beta": 99.91}, "sites": [["Cu", "2a", 0, 0, 0], ["Cu", "2a", 0.0705, 0, 0.5927], ["Cu", "2a", 0.347, 0, 0.6632], ["Cu", "2a", 0.6934, 0, 0.2985], ["Si", "2a", 0.4183, 0, 0.2974], ["Si", "2a", 0.7135, 0, 0.8972]], "relaxed_in": "r²SCAN", "starting_structure": "a calculated one from the Alexandria database"}, "values": {"mean_charges_e": {"Cu": -0.03, "Si": 0.06}, "charges_of_unlike_sites_e": {"Cu1": 0.0, "Cu2": -0.1, "Cu3": -0.02, "Cu4": 0.0}, "mean_basin_volumes_Å3": {"Cu": 11.5, "Si": 13.4}}, "ground_state": {"method": "r²SCAN", "program": "our DFT code", "energy_above_hull_meV_per_atom": 124, "magnetic_order": "none"}, "notes_on_the_results": {"notes": ["The remaining notes are on the crystal's structure and ground state.", "Another structure of this formula, one from Alexandria in space group P-62m, lies 28 meV per atom below the crystal."]}, "run_times": {"this_property": ["Our DFT code, r²SCAN single point with Bader charges (6 atoms, 1,296 k-points): 53 s on 4 vCPUs (Intel Xeon)."]}}